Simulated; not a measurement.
{"formula": "Ta2MoRh", "space_group": "P4/mmm", "property": "relaxed structure and formation energy", "method": {"name": "r²SCAN", "program": "dft", "known_error": "On alloys and other crystals with few anions or none in our tests, it missed measured formation enthalpies by 0.05 eV per atom and volumes by 1.5% on average. Its competing phases and elements may have used any of our builds. Put on one zero, their energies agreed within 0.13 meV per atom in nine of ten, but about one magnetic run in fifty ended in another state."}, "notes": ["A learned potential took the relaxation's first steps, and DFT finished it. No distortion of lower symmetry was looked for, except any that an order of spins or orbitals brings, so the crystal may be unstable against one.", "The values with spin–orbit coupling rest on a further run, with no atom moved. All the others leave it out.", "The hull is built from a list of measured and predicted phases of these elements, in the same method. Most of those were relaxed by a learned potential and then loosely by DFT, which in a few left the potential's cell as it was.", "In our tests the cohesive energies of 22 transition metals missed by 0.4 eV per atom on average, and a compound carries its elements' errors in proportion.", "The states at the Fermi level are averaged over about 0.1 eV.", "The formation energy is relative to bcc Ta, bcc Mo and fcc Rh."], "structure": {"cell": {"a": 3.219, "c": 6.281}, "sites": [["Ta", "2g", 0, 0, 0.2458], ["Mo", "1c", 0.5, 0.5, 0], ["Rh", "1d", 0.5, 0.5, 0.5]], "relaxed_in": "r²SCAN", "before_relaxation": {"source": "a calculated one from the Alexandria database", "space_group": "P4/mmm", "cell": {"a": 3.234, "c": 6.333}, "sites": [["Ta", "2g", 0, 0, 0.2446], ["Mo", "1c", 0.5, 0.5, 0], ["Rh", "1d", 0.5, 0.5, 0.5]]}}, "values": {"formation_energy_eV_per_atom": -0.368, "energy_above_hull_meV_per_atom": 25, "cohesive_energy_eV_per_atom": 7.11, "band_gap_eV": 0.0, "states_at_fermi_level_per_eV_per_atom": 0.64, "unenhanced_sommerfeld_coefficient_mJ_per_K2_per_mol_of_atoms": 1.5, "density_g_per_cm3": 14.31, "volume_Å3_per_atom": 16.27, "magnetic_order": "none", "formation_energy_with_spin_orbit_eV_per_atom": -0.375, "band_gap_with_spin_orbit_eV": 0.0, "states_at_fermi_level_with_spin_orbit_per_eV_per_atom": 0.64, "dimensions_of_bonding": 3, "is_polar": false, "nearest_neighbours_Å": {"Ta–Mo": 2.75, "Ta–Rh": 2.78}, "neighbours": {"Ta": "4 Mo at 2.75 Å, 4 Rh at 2.78 Å and 6 Ta (1 at 3.09, 1 at 3.19 and 4 at 3.22 Å)", "Mo": "8 Ta at 2.75 Å, 2 Rh at 3.14 Å and 4 Mo at 3.22 Å", "Rh": "8 Ta at 2.78 Å, 2 Mo at 3.14 Å and 4 Rh at 3.22 Å"}, "lowest_mixture_of_other_formulas": [{"formula": "Ta3Mo2Rh", "space_group": "Cmmm", "share_of_atoms": 0.75, "formation_energy_eV_per_atom": -0.348, "structure_is_by_analogy": true}, {"formula": "TaRh2", "space_group": "I4_1/amd", "share_of_atoms": 0.15, "formation_energy_eV_per_atom": -0.633, "structure_is_from": "our own calculations"}, {"formula": "Ta3Rh", "space_group": "Pm-3n", "share_of_atoms": 0.1, "formation_energy_eV_per_atom": -0.364, "structure_is_by_analogy": true}], "energy_above_that_mixture_meV_per_atom": 25}, "notes_on_the_results": {"notes": ["Another structure of this formula, one built by analogy with a form of Ta₂MoIr, in space group Fm-3m, lies 32 meV per atom above the crystal.", "No lower state came from starting with parallel or opposed spins."]}, "run_times": {"relaxation_and_ground_state": ["The learned potential PET-MAD, first guess at the structure, which DFT may not use (4 atoms): 13 s on 4 vCPUs (AMD EPYC).", "r²SCAN single point, 10 runs: from 5 s (4 atoms, 486 k-points, light settings) to 16 s (8 atoms, 256 k-points, spin-polarised, light settings) on 4 vCPUs (AMD EPYC), summing to 98 s.", "r²SCAN relaxation (4 atoms, 512 k-points, 5 steps): 11 s on 4 vCPUs (AMD EPYC).", "r²SCAN relaxation (4 atoms, 3,150 k-points, 5 steps): 11 s on 16 vCPUs (AMD EPYC).", "r²SCAN single point with band energies (4 atoms, 648 k-points, bands at 306 k-points): 11 s on 4 vCPUs (AMD EPYC).", "r²SCAN single point with density of states (4 atoms, 2,250 k-points): 16 s on 4 vCPUs (AMD EPYC).", "r²SCAN+SOC single point with density of states (4 atoms, 2,250 k-points): 14 s on 16 vCPUs (AMD EPYC).", "Together these used 17 vCPU-minutes."]}}